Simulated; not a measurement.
{"material": "Cd(0001) on Ta₂C(01−12) (anti-CdI₂ structure)", "family": "metal films on conducting carbides and nitrides", "design": {"metal": "Cd(0001)", "substrate": "Ta2C(01-12)"}, "interface": "Cd(0001) on Ta₂C(01−12) (anti-CdI₂ structure)", "metal_structure": "hcp", "model": "A clean film on a clean face, at 0 K. It is strained to a common cell with at least six of its atoms to a layer, and never to a smaller one or a multiple of that, even where the two lattices match, so it usually meets the face at many different sites. The work of adhesion is the work to part them, or twice the metal's surface energy if that is less. The contact angle follows from it by the Young–Dupré equation.", "method": "r²SCAN+rVV10 with PAW at 450 eV, in the DFT code. The learned potential PET-MAD searched for the face's reconstruction and the film's placing, and DFT relaxed the lowest that it found, with the ceramic's lower half held and the film's outer layers rigid. There is no dipole correction. Each material's crystal and surface energy, and an insulator's band edges, were calculated once beforehand, and aren't among this design's timed runs.", "check_against_measurements": {"summary": "The work of adhesion was compared with published wetting, mostly read at second hand (Samsonov 1980, Xiao 1996, Nicholas 1998, Frage 2002, and others). Nearly all is of liquid drops, whose works were divided by 0.78, the median ratio of the liquids' measured tensions to the calculated surface energies. Only six pairs on these crystals were scored, too few for a verdict. Changes between Ag, Cu, Co and Ni on TiN were 0.89 J/m² off, against 1.68 for predicting none. The one change of substrate was 2.7 J/m² off, against a single doubtful angle for Co on ZrN, so the least change is supported only for a change of metal. On TiN and TiC, Ag, Cu, Co and Sn came out 0.5 to 1.2 J/m² too high. Pairs that reacted in the laboratory or were disputed were left out, though some are allowed here, such as Co on TiC. The angle was not scored, and the height is unchecked. Those six are all on the rock salt structure. Two that were found later, Cu on Mo₂C and Ag on Ti₂SnC, were missed by 0.1 and 0.2 J/m². The second was calculated to wet fully, so its value is just twice silver's surface energy. The other structures are unchecked, as are films of Sb, Bi and compounds.", "properties": {"work of adhesion": {"bar": "missed, with an error in a change of 1.30 J/m² where at most 0.45 was allowed, on 4 independent changes where 8 were needed", "least_change_taken_as_resolved": "1.5 J/m²"}}}, "caution": "Some of these results are doubtful; see the notes after them.", "work_of_adhesion_J_per_m2": 0.92, "work_to_part_J_per_m2": 2.61, "work_to_part_before_sides_relax_J_per_m2": 3.4, "work_to_part_by_PET_MAD_J_per_m2": 2.24, "given_back_as_sides_relax_J_per_m2": {"film": 0.64, "ceramic": 0.15}, "contact_angle_degrees": 0, "metal_surface_energy_J_per_m2": 0.46, "ceramic_surface_energy_mean_of_both_faces_J_per_m2": 3.46, "first_layer_above_highest_ceramic_atom_angstrom": 2.06, "first_layer_to_nearest_ceramic_atom": {"Cd–Ta": {"least_angstrom": 2.93, "mean_angstrom": 3.04, "film_atoms": 12, "film_atoms_near_the_least": 12, "near_means_within_angstrom": 0.35}, "Cd–C": {"least_angstrom": 2.41, "mean_angstrom": 3.42, "film_atoms": 12, "film_atoms_near_the_least": 4, "near_means_within_angstrom": 0.35}}, "in_the_top_angstrom_of_a_cell_of_the_bare_face": "2 Ta and 1 C", "area_angstrom2": 90.5, "film_principal_strains": [0.0325, -0.0427], "angle_as_laid_between_film_shortest_in_plane_bond_and_face_shortest_repeat_degrees": 25.2, "k_mesh": [3, 2, 1], "crystals": ["Ta₂C is indexed in P-3m1, with a = 3.103 Å, c = 4.933 Å, as DFT relaxed it. It started from the Crystallography Open Database's entry 8101059, which PET-MAD relaxed first."], "structure_relaxed_by_PET_MAD": {"cell_angstrom": [[3.103, 7.295, 0.0], [-9.308, 7.295, 0.0], [0.0, 0.0, 29.503]], "elements": ["Ta", "Ta", "Ta", "Ta", "C", "C", "C", "C", "Ta", "Ta", "Ta", "Ta", "Ta", "Ta", "Ta", "Ta", "C", "C", "C", "C", "Ta", "Ta", "Ta", "Ta", "Ta", "Ta", "Ta", "Ta", "C", "C", "C", "C", "Ta", "Ta", "Ta", "Ta", "Ta", "Ta", "Ta", "Ta", "C", "C", "C", "C", "Ta", "Ta", "Ta", "Ta", "Ta", "Ta", "Ta", "Ta", "C", "C", "C", "C", "Ta", "Ta", "Ta", "Ta", "Cd", "Cd", "Cd", "Cd", "Cd", "Cd", "Cd", "Cd", "Cd", "Cd", "Cd", "Cd", "Cd", "Cd", "Cd", "Cd", "Cd", "Cd", "Cd", "Cd", "Cd", "Cd", "Cd", "Cd", "Cd", "Cd", "Cd", "Cd", "Cd", "Cd", "Cd", "Cd", "Cd", "Cd", "Cd", "Cd", "Cd", "Cd", "Cd", "Cd", "Cd", "Cd", "Cd", "Cd", "Cd", "Cd", "Cd", "Cd"], "positions_angstrom": [[-4.653, 12.717, 5.5], [-4.653, 5.422, 5.5], [1.553, 5.422, 5.5], [-1.55, 5.422, 5.5], [-6.204, 11.224, 5.597], [-3.102, 11.224, 5.597], [0.001, 3.929, 5.597], [-3.102, 3.929, 5.597], [-4.653, 9.789, 6.101], [-1.55, 9.789, 6.101], [-7.756, 9.789, 6.101], [-1.55, 2.494, 6.101], [-6.205, 7.457, 7.158], [-3.102, 7.457, 7.158], [0.001, 0.162, 7.158], [0.001, 7.457, 7.158], [-4.653, 13.24, 7.527], [-4.653, 5.945, 7.527], [1.552, 5.945, 7.527], [-1.551, 5.945, 7.527], [-6.205, 11.744, 7.847], [-3.102, 11.744, 7.847], [0.001, 4.449, 7.847], [-3.102, 4.449, 7.847], [-4.654, 9.426, 8.99], [-1.551, 9.426, 8.99], [-7.757, 9.426, 8.99], [-1.551, 2.131, 8.99], [-6.206, 7.919, 9.308], [-3.103, 7.919, 9.308], [0.0, 0.624, 9.308], [0.0, 7.919, 9.308], [-7.757, 6.421, 9.653], [-4.654, 6.421, 9.653], [1.551, 6.42, 9.651], [-1.551, 6.42, 9.653], [-6.206, 11.406, 10.794], [-3.103, 11.407, 10.794], [-0.001, 4.109, 10.794], [-3.103, 4.111, 10.796], [-4.653, 9.918, 11.144], [-1.551, 9.917, 11.142], [-7.756, 9.917, 11.146], [-1.551, 2.62, 11.142], [-6.206, 8.397, 11.461], [-3.102, 8.397, 11.46], [-0.0, 1.102, 11.457], [-0.001, 8.396, 11.462], [-4.658, 13.394, 12.642], [-4.65, 6.097, 12.639], [1.55, 6.096, 12.638], [-1.548, 6.094, 12.644], [-6.205, 11.936, 12.948], [-3.102, 11.941, 12.946], [0.001, 4.637, 12.949], [-3.099, 4.642, 12.948], [-4.653, 10.47, 13.226], [-1.55, 10.469, 13.228], [-7.755, 10.468, 13.232], [-1.55, 3.162, 13.23], [0.028, 12.46, 15.342], [0.011, 8.085, 14.433], [3.116, 12.498, 15.343], [-1.577, 14.462, 16.908], [-1.571, 10.089, 16.241], [0.013, 15.402, 14.41], [-3.1, 15.401, 14.408], [-3.106, 12.443, 15.328], [-1.569, 17.402, 16.273], [-4.642, 17.386, 16.277], [-6.208, 15.386, 14.424], [-3.162, 19.803, 15.339], [-0.083, 12.694, 18.608], [0.025, 9.653, 18.626], [1.611, 14.46, 17.04], [-3.095, 16.436, 18.659], [-3.017, 12.238, 18.481], [0.023, 16.392, 18.652], [-6.162, 16.14, 18.564], [-4.639, 14.344, 16.962], [-2.957, 19.448, 18.514], [2.844, 11.817, 18.423], [-7.742, 17.298, 16.201], [-4.828, 21.488, 17.476], [0.56, 11.558, 21.218], [0.301, 8.518, 21.218], [3.145, 12.774, 21.218], [-1.768, 13.382, 21.218], [-2.026, 10.342, 21.218], [0.818, 14.597, 21.218], [-4.095, 15.205, 21.218], [-4.353, 12.166, 21.218], [-1.509, 16.421, 21.218], [-6.422, 17.029, 21.218], [-6.68, 13.99, 21.218], [-3.836, 18.245, 21.218], [-0.13, 13.179, 24.003], [-0.388, 10.139, 24.003], [2.456, 14.395, 24.003], [-2.457, 15.003, 24.003], [-2.716, 11.963, 24.003], [0.129, 16.218, 24.003], [-4.784, 16.826, 24.003], [-5.043, 13.787, 24.003], [-2.198, 18.042, 24.003], [2.197, 11.355, 24.003], [-7.37, 15.61, 24.003], [-4.526, 19.866, 24.003]]}, "structure_relaxed_by_DFT": {"cell_angstrom": [[3.103, 7.295, 0.0], [-9.308, 7.295, 0.0], [0.0, 0.0, 29.503]], "elements": ["Ta", "Ta", "Ta", "Ta", "C", "C", "C", "C", "Ta", "Ta", "Ta", "Ta", "Ta", "Ta", "Ta", "Ta", "C", "C", "C", "C", "Ta", "Ta", "Ta", "Ta", "Ta", "Ta", "Ta", "Ta", "C", "C", "C", "C", "Ta", "Ta", "Ta", "Ta", "Ta", "Ta", "Ta", "Ta", "C", "C", "C", "C", "Ta", "Ta", "Ta", "Ta", "Ta", "Ta", "Ta", "Ta", "C", "C", "C", "C", "Ta", "Ta", "Ta", "Ta", "Cd", "Cd", "Cd", "Cd", "Cd", "Cd", "Cd", "Cd", "Cd", "Cd", "Cd", "Cd", "Cd", "Cd", "Cd", "Cd", "Cd", "Cd", "Cd", "Cd", "Cd", "Cd", "Cd", "Cd", "Cd", "Cd", "Cd", "Cd", "Cd", "Cd", "Cd", "Cd", "Cd", "Cd", "Cd", "Cd", "Cd", "Cd", "Cd", "Cd", "Cd", "Cd", "Cd", "Cd", "Cd", "Cd", "Cd", "Cd"], "positions_angstrom": [[-4.653, 12.717, 5.5], [-4.653, 5.422, 5.5], [1.553, 5.422, 5.5], [-1.55, 5.422, 5.5], [-6.204, 11.224, 5.597], [-3.102, 11.224, 5.597], [0.001, 3.929, 5.597], [-3.102, 3.929, 5.597], [-4.653, 9.789, 6.101], [-1.55, 9.789, 6.101], [-7.756, 9.789, 6.101], [-1.55, 2.494, 6.101], [-6.205, 7.457, 7.158], [-3.102, 7.457, 7.158], [0.001, 0.162, 7.158], [0.001, 7.457, 7.158], [-4.653, 13.24, 7.527], [-4.653, 5.945, 7.527], [1.552, 5.945, 7.527], [-1.551, 5.945, 7.527], [-6.205, 11.744, 7.847], [-3.102, 11.744, 7.847], [0.001, 4.449, 7.847], [-3.102, 4.449, 7.847], [-4.654, 9.426, 8.99], [-1.551, 9.426, 8.99], [-7.757, 9.426, 8.99], [-1.551, 2.131, 8.99], [-6.206, 7.919, 9.308], [-3.103, 7.919, 9.308], [0.0, 0.624, 9.308], [0.0, 7.919, 9.308], [-7.755, 6.413, 9.621], [-4.653, 6.413, 9.621], [1.553, 6.412, 9.62], [-1.551, 6.413, 9.621], [-6.209, 11.404, 10.76], [-3.106, 11.404, 10.762], [-0.001, 4.109, 10.76], [-3.104, 4.108, 10.761], [-4.656, 9.917, 11.127], [-1.551, 9.917, 11.124], [-7.757, 9.916, 11.127], [-1.551, 2.622, 11.127], [-6.205, 8.392, 11.423], [-3.102, 8.393, 11.422], [0.0, 1.097, 11.418], [0.002, 8.39, 11.422], [-4.66, 13.388, 12.609], [-4.652, 6.089, 12.606], [1.55, 6.086, 12.609], [-1.55, 6.086, 12.609], [-6.207, 11.913, 12.905], [-3.106, 11.916, 12.902], [-0.003, 4.614, 12.903], [-3.106, 4.619, 12.903], [-4.659, 10.469, 13.198], [-1.552, 10.468, 13.192], [-7.76, 10.468, 13.196], [-1.556, 3.168, 13.2], [0.044, 12.455, 15.29], [0.008, 8.081, 14.35], [3.114, 12.51, 15.274], [-1.588, 14.459, 16.897], [-1.58, 10.054, 16.146], [0.004, 15.38, 14.346], [-3.108, 15.388, 14.338], [-3.105, 12.447, 15.256], [-1.572, 17.376, 16.184], [-4.632, 17.375, 16.183], [-6.204, 15.386, 14.344], [-3.16, 19.824, 15.272], [-0.104, 12.642, 18.515], [0.005, 9.643, 18.548], [1.641, 14.483, 17.052], [-3.12, 16.437, 18.585], [-2.999, 12.186, 18.413], [0.007, 16.43, 18.575], [-6.151, 16.25, 18.469], [-4.624, 14.326, 16.992], [-2.914, 19.38, 18.421], [2.787, 11.886, 18.332], [-7.716, 17.25, 16.127], [-4.784, 21.492, 17.468], [0.562, 11.558, 21.135], [0.304, 8.518, 21.135], [3.148, 12.774, 21.135], [-1.765, 13.382, 21.135], [-2.023, 10.342, 21.135], [0.821, 14.598, 21.135], [-4.092, 15.205, 21.135], [-4.351, 12.166, 21.135], [-1.506, 16.421, 21.135], [-6.419, 17.029, 21.135], [-6.678, 13.99, 21.135], [-3.833, 18.245, 21.135], [-0.127, 13.179, 23.921], [-0.386, 10.14, 23.921], [2.458, 14.395, 23.921], [-2.454, 15.003, 23.921], [-2.713, 11.963, 23.921], [0.131, 16.218, 23.921], [-4.782, 16.826, 23.921], [-5.04, 13.787, 23.921], [-2.196, 18.042, 23.921], [2.2, 11.355, 23.921], [-7.367, 15.611, 23.921], [-4.523, 19.866, 23.921]]}, "work_of_adhesion_is_capped": "The calculated work to part is larger than the metal's own work of cohesion, so the work of adhesion is the latter. The work to part is the interface's, and a margin of under about 0.1 J/m² doesn't settle which would break first.", "notes_on_the_results": {"warnings": ["The first layer's atoms have moved sideways against one another by 1.0 Å in rms, so that layer has turned or rearranged under the rest of the film, and the results are for that structure. In PET-MAD this placing takes 2.24 J/m² to part, against a median of 2.24 for all 16.", "Relaxed from where they part, the two sides would give 3.12 J/m². The work to part is less, since a side lies lower when it's relaxed as it was first made.", "In every placing that PET-MAD tried, some atom left its layer, so this interface is not abrupt."]}, "run_times": ["search of a film's placings with PET-MAD (108 atoms): 156 s on 16 vCPUs (AMD EPYC).", "r²SCAN+rVV10 relaxation of a slab, 5 runs (48 to 108 atoms): 52 to 425 s each on 16 vCPUs (AMD EPYC)."]}